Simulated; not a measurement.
{"formula": "Hf5NbIn2", "space_group": "I4/mmm", "property": "electric field gradients and quadrupole couplings", "method": {"name": "r²SCAN", "program": "dft", "known_error": "In our tests on 74 crystals, 83 quadrupole couplings of various elements lay typically 10% from the measured ones, and within 25% four times in five, though small ones can be far off."}, "notes": ["The gradients are for atoms at rest. Vzz is the tensor's principal value of largest size. A coupling is the size of eQVzz/h, for the isotope's tabulated quadrupole moment Q (Stone, IAEA, INDC(NDS)-0833, 2021). A site's number counts its element's sites in the structure's order.", "Spin–orbit coupling is left out, which can move the gradients at and beside Hf and In. In our tests it moved some heavy elements' by next to nothing, and Bi's in Bi₂Se₃ by over half."], "caution": "Some of these results are doubtful; see the notes after them.", "values": {"sites": {"Hf1": {"Vzz_1e21_V_per_m2": -14.8, "asymmetry": 0.0, "isotope": "177Hf", "quadrupole_coupling_size_MHz": 1207, "highest_NQR_line_MHz": 259}, "Hf2": {"Vzz_1e21_V_per_m2": 5.83, "asymmetry": 0.27, "isotope": "177Hf", "quadrupole_coupling_size_MHz": 475, "highest_NQR_line_MHz": 101}, "Nb": {"Vzz_1e21_V_per_m2": -7.98, "asymmetry": 0.0, "isotope": "93Nb", "quadrupole_coupling_size_MHz": 61.7, "highest_NQR_line_MHz": 10.3}, "In": {"Vzz_1e21_V_per_m2": -12.7, "asymmetry": 0.0, "Vzz_axis": "along c", "isotope": "115In", "quadrupole_coupling_size_MHz": 236, "highest_NQR_line_MHz": 39.4}}}, "structure": {"cell": {"a": 4.372, "c": 18.092}, "sites": [["Hf", "2a", 0, 0, 0], ["Hf", "8g", 0, 0.5, 0.1213], ["Nb", "2b", 0, 0, 0.5], ["In", "4e", 0, 0, 0.2499]], "relaxed_in": "r²SCAN", "starting_structure": "a calculated one from the Alexandria database"}, "ground_state": {"method": "r²SCAN", "program": "dft", "energy_above_hull_meV_per_atom": 77, "magnetic_order": "none"}, "notes_on_the_results": {"notes": ["By Löwdin's projections, In's p orbital along the axis of Vzz holds 0.98 electrons, and the two across it 0.74 each on average. These counts move charge from anions to cations, so they compare only between sites with like neighbours, and to about 0.03 electron. In our tests such counts followed large changes of a gradient, but not always those of about 10%.", "At Hf1, Hf2 and Nb, a coarser mesh of k-points may change the gradient by up to a quarter, or by 0.04 × 10²¹ V/m² where it is small."]}, "run_times": {"this_property": ["r²SCAN single point with electric field gradients (8 atoms, 2,352 k-points): 26 s on 16 vCPUs (Intel Xeon).", "r²SCAN single point with electric field gradients (8 atoms, 1,125 k-points): 25 s on 4 vCPUs (AMD EPYC).", "r²SCAN single point (8 atoms, 512 k-points): 22 s on 4 vCPUs (AMD EPYC).", "Together these used 10 vCPU-minutes."]}}